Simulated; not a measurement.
{"formula": "Y3ScGe2C", "space_group": "Immm", "property": "electric field gradients and quadrupole couplings", "method": {"name": "r²SCAN", "program": "dft", "known_error": "In our tests on 74 crystals, 83 quadrupole couplings of various elements lay typically 10% from the measured ones, and within 25% four times in five, though small ones can be far off."}, "notes": ["The gradients are for atoms at rest. Vzz is the tensor's principal value of largest size. A coupling is the size of eQVzz/h, for the isotope's tabulated quadrupole moment Q (Stone, IAEA, INDC(NDS)-0833, 2021). A site's number counts its element's sites in the structure's order."], "caution": "Some of these results are doubtful; see the notes after them.", "values": {"sites": {"Y1": {"Vzz_1e21_V_per_m2": -24.3, "asymmetry": 0.01}, "Y2": {"Vzz_1e21_V_per_m2": -11.2, "asymmetry": 0.04}, "Sc": {"Vzz_1e21_V_per_m2": -12.9, "asymmetry": 0.01, "Vzz_axis": "along a (towards a neighbouring C)", "isotope": "45Sc", "quadrupole_coupling_size_MHz": 68.7, "highest_NQR_line_MHz": 14.7}, "Ge": {"Vzz_1e21_V_per_m2": -4.67, "asymmetry": 0.88, "isotope": "73Ge", "quadrupole_coupling_size_MHz": 22.1, "highest_NQR_line_MHz": 3.45}, "C": {"Vzz_1e21_V_per_m2": 1.16, "asymmetry": 0.08}}}, "structure": {"cell": {"a": 4.434, "b": 4.639, "c": 15.172}, "sites": [["Y", "2a", 0, 0, 0], ["Y", "4j", 0.5, 0, 0.3334], ["Sc", "2c", 0.5, 0.5, 0], ["Ge", "4j", 0.5, 0, 0.1367], ["C", "2d", 0.5, 0, 0.5]], "relaxed_in": "r²SCAN", "starting_structure": "a calculated one from the Alexandria database"}, "ground_state": {"method": "r²SCAN", "program": "dft", "energy_above_hull_meV_per_atom": 33, "magnetic_order": "none"}, "notes_on_the_results": {"notes": ["At Y1, Y2, Ge and C, a coarser mesh of k-points may change the gradient by up to a quarter, or by 0.04 × 10²¹ V/m² where it is small.", "Where the asymmetry is near 1, Vzz's sign and axis say little."]}, "run_times": {"this_property": ["r²SCAN single point with electric field gradients, 2 runs (7 atoms): 9 s (1,200 k-points) and 18 s (2,688 k-points) on 16 vCPUs (AMD EPYC)."]}}